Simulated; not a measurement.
{"formula": "Nd3Pt7Sb4", "space_group": "C2/m", "property": "orbital make-up of the electronic states", "method": {"name": "r²SCAN, with Löwdin's projections of the states", "program": "our DFT code", "known_error": "In our tests on 61 crystals, our DFT code and VASP agreed within 0.05 eV on a centre and 1 point on a share nine times in ten, but another choice of orbitals often changes a share by 10 to 60% of itself, and typically moves a centre by 0.1 eV, or by 0.3 for an early metal's d and 0.7 for a metal's p."}, "notes": ["Our DFT code projects the states on free atoms' orbitals, made orthogonal by Löwdin's method, and our own script averages over energy, so counts and shares are approximate.", "A shell's centre is the mean energy of the middle 80% of its filled states, over all its element's atoms, and its marks are the means around their 10% and 90% points. Its count includes its share of the bonds, so a formally empty shell has one too.", "Energies are from the Fermi level, and states are counted down to −12 eV, or −17 for Nd 5d, Sb 5s and Sb 5p. A shell may have gaps between its marks, so its centre is a mean and needn't be a level. Weight in a distant band can pull a mark far out, and the centre too.", "Densities of states are of both spins, and are converged to about 5%, except beside narrow peaks and in dips. Those at the Fermi level are averaged over about 0.1 eV, so beside a steep edge they take in its tail.", "The rest of the states lies in shells that aren't named, such as most elements' outer s, or in no orbital, as between the atoms. Most metals' empty p shells aren't projected on, so their neighbours' counts and shares take in part of that weight.", "The d shell of Nd is wide enough to take in part of the neighbours' states, so its weight in the filled states and at the Fermi level can be too high.", "These states are calculated without spin–orbit coupling, which would split Pt 5d and Sb 5p.", "The remaining notes are on the crystal's structure and ground state.", "Nd is calculated as trivalent, with its 4f electrons held in the core, so their moment and levels are left out. Its PAW file is pslibrary's, regenerated with an added f projector that was set by agreement with VASP.", "The ground state's values with spin–orbit coupling are our DFT code's without it, plus the changes that VASP finds in r²SCAN, since our DFT code can't add it with our PAW files that hold 4f electrons in the core."], "values": {"filled_shells": {"Nd 5d": {"electrons_per_atom": 2.2, "centre_eV": -3.05, "lower_mark_eV": -7.3, "upper_mark_eV": -0.5}, "Pt 5d": {"electrons_per_atom": 9.0, "centre_eV": -3.44, "lower_mark_eV": -5.4, "upper_mark_eV": -1.6}, "Sb 5s": {"electrons_per_atom": 1.6, "centre_eV": -10.19, "lower_mark_eV": -11.5, "upper_mark_eV": -3.6}, "Sb 5p": {"electrons_per_atom": 3.4, "centre_eV": -4.05, "lower_mark_eV": -6.5, "upper_mark_eV": -0.7}}, "states_at_the_fermi_level_per_eV_per_atom": 0.45, "mean_states_per_eV_per_atom_in_ranges_from_the_fermi_level": {"−1.5 to 0 eV": 0.52, "−0.3 to 0 eV": 0.5, "0 to 0.3 eV": 0.42, "0 to 1.5 eV": 0.33}, "shares_at_the_fermi_level_percent": {"Pt 5d": 39, "Sb 5p": 27, "Nd 5d": 21, "Sb 5s": 2, "the rest": 11}, "states_at_the_fermi_level_per_eV_per_atom_of_its_element": {"Nd 5d": 0.45, "Pt 5d": 0.35, "Sb 5s": 0.037, "Sb 5p": 0.42}}, "structure": {"cell": {"a": 16.662, "b": 4.308, "c": 10.453, "beta": 128.74}, "sites": [["Nd", "2a", 0, 0, 0], ["Nd", "4i", 0.3285, 0, 0.3162], ["Pt", "2c", 0, 0, 0.5], ["Pt", "4i", 0.1233, 0, 0.8466], ["Pt", "4i", 0.3288, 0, 0.7264], ["Pt", "4i", 0.4848, 0, 0.6798], ["Sb", "4i", 0.1379, 0, 0.4075], ["Sb", "4i", 0.3278, 0, 0.9736]], "relaxed_in": "r²SCAN", "starting_structure": "a measured one from the Crystallography Open Database"}, "ground_state": {"method": "r²SCAN", "program": "our DFT code", "energy_above_hull_meV_per_atom": 19, "magnetic_order_without_4f_moments": "none"}, "notes_on_the_results": {"notes": ["Within 1.5 eV of the Fermi level the density of states, per eV and atom and averaged over about 0.1 eV, is highest (0.63) at the lower end of that range. Within 1.5 eV of the Fermi level it is lowest (0.21) at +0.70 eV."]}, "run_times": {"this_property": ["Our DFT code, r²SCAN single point with density of states (14 atoms, 9×9×9 k-mesh, 17×17×17 k-mesh for the density of states): 4.6 min on 16 vCPUs (AMD EPYC)."]}}